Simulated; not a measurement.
{"formula": "AgGaTeS", "space_group": "Cc", "property": "Seebeck coefficient against doping and temperature", "of": {"carriers": "electrons"}, "method": {"name": "Boltzmann equation at a constant relaxation time, on HSE06's bands with spin–orbit coupling, as our own script fitted them to its levels and r²SCAN's", "program": "The DFT code and BoltzTraP2 26.3.1"}, "notes": ["BoltzTraP2 interpolated the bands from 329 k-points that symmetry leaves distinct, and misses further points near the edges by about 1 meV.", "Each mass is that of one parabolic band with as many electrons and the same conductivity or Seebeck coefficient.", "The values without an axis are for grains of all orientations side by side. In so low a symmetry the axes are the conductivity's principal ones, which are found anew at each doping and temperature.", "While one sign of carrier conducts, the coefficient depends on how the relaxation time changes with energy, and not on its length. The second set of values has scattering in proportion to the density of states, which in doped crystals missed measurements by more, nearly always falling short, and sometimes had the wrong sign.", "The highest power factor is sought among the dopings of 10¹⁷ to 10²¹ per cm³ that give the coefficient the carriers' own sign, and leave the Fermi level within 0.5 eV of the gap.", "Doping only moves the Fermi level in the static crystal's bands, which is crude at 10²¹ per cm³. Phonon drag and polarons are left out, and whether the crystal can be so doped or so heated isn't calculated.", "The remaining notes are on the crystal's structure and ground state.", "r²SCAN+rVV10 puts Cu's and Ag's filled d levels too high, so such a compound's gap is typically 0.6 to 1.1 eV too narrow, and can close."], "caution": "Some of these results are doubtful; see the notes after them.", "values": {"net_doping_per_cm3": [1e+18, 1e+19, 1e+20, 1e+21], "seebeck_coefficient_microvolt_per_K": {"300 K": [-252, -92, -25, null], "600 K": [-342, -160, -50, null], "900 K": [-398, -210, -78, null]}, "seebeck_coefficient_with_scattering_by_density_of_states_microvolt_per_K": {"300 K": [-204, -57, -4, null], "600 K": [-287, -110, -9, null], "900 K": [-337, -150, -18, null]}, "seebeck_coefficient_by_axis_microvolt_per_K": {"best conducting": {"300 K": [-253, -93, -25, null], "600 K": [-342, -161, -51, null], "900 K": [-399, -211, -79, null]}, "second": {"300 K": [-252, -92, -24, null], "600 K": [-341, -160, -49, null], "900 K": [-397, -209, -76, null]}, "third": {"300 K": [-253, -93, -25, null], "600 K": [-343, -161, -50, null], "900 K": [-399, -210, -77, null]}}, "conductivity_over_relaxation_time_1e18_per_ohm_m_s": {"300 K": [0.18, 1.7, 11, null], "600 K": [0.16, 1.6, 11, null], "900 K": [0.15, 1.4, 11, null]}, "conductivity_over_relaxation_time_by_axis_1e18_per_ohm_m_s": {"best conducting": {"300 K": [0.19, 1.8, 12, null], "600 K": [0.18, 1.7, 12, null], "900 K": [0.16, 1.6, 12, null]}, "second": {"300 K": [0.18, 1.6, 11, null], "600 K": [0.16, 1.5, 11, null], "900 K": [0.15, 1.4, 10, null]}, "third": {"300 K": [0.16, 1.6, 11, null], "600 K": [0.15, 1.5, 11, null], "900 K": [0.14, 1.4, 10, null]}}, "undoped_seebeck_coefficient_microvolt_per_K": {"900 K": -638}, "undoped_seebeck_coefficient_with_scattering_by_density_of_states_microvolt_per_K": {"900 K": -880}, "undoped_seebeck_coefficient_by_axis_microvolt_per_K": {"best conducting": {"900 K": -568}, "second": {"900 K": -672}, "third": {"900 K": -682}}, "undoped_conductivity_over_relaxation_time_1e18_per_ohm_m_s": {"900 K": 0.00021}, "undoped_conductivity_over_relaxation_time_by_axis_1e18_per_ohm_m_s": {"best conducting": {"900 K": 0.00023}, "second": {"900 K": 0.00021}, "third": {"900 K": 0.00019}}, "undoped_carriers_of_each_sign_per_cm3": {"900 K": 1200000000000000.0}, "fermi_level_above_the_conduction_band_bottom_eV": {"300 K": [-0.01, 0.1, 0.41, null], "600 K": [-0.07, 0.08, 0.4, null], "900 K": [-0.17, 0.04, 0.38, null]}, "conductivity_mass_in_electron_masses": {"300 K": [0.16, 0.17, 0.25, null], "600 K": [0.17, 0.18, 0.25, null], "900 K": [0.19, 0.2, 0.26, null]}, "seebeck_mass_in_electron_masses": {"300 K": [0.15, 0.15, 0.18, null], "600 K": [0.15, 0.16, 0.18, null], "900 K": [0.16, 0.16, 0.19, null]}, "highest_power_factor_over_relaxation_time_1e10_W_per_m_K2_s": {"300 K": 1.5, "600 K": 4.1, "900 K": 7.2}, "doping_at_that_power_factor_per_cm3": {"300 K": 5e+18, "600 K": 1e+19, "900 K": 3e+19}, "seebeck_coefficient_at_that_power_factor_microvolt_per_K": {"300 K": -135, "600 K": -140, "900 K": -136}, "gap_of_these_bands_eV": 1.58}, "structure": {"cell": {"a": 8.519, "b": 8.545, "c": 6.87, "beta": 125.84}, "sites": [["Ag", "4a", 0, 0.152, 0], ["Ga", "4a", 0.0377, 0.3894, 0.5004], ["Te", "4a", 0.1611, 0.1314, 0.7473], ["S", "4a", 0.1377, 0.3969, 0.253]], "relaxed_in": "r²SCAN+rVV10", "starting_structure": "a calculated one, made by putting other elements into a structure from the Materials Project or the Crystallography Open Database and relaxing it with the learned potential PET-OMat"}, "ground_state": {"method": "r²SCAN+rVV10", "program": "dft", "energy_above_hull_meV_per_atom": 27, "magnetic_order": "none"}, "notes_on_the_results": {"notes": ["The bands are r²SCAN's, corrected by a fit to HSE06's own levels at 47 k-points. Near the edges the fit misses a point that is left out of it by about 3 meV, on average.", "The bands have a gap of 1.58 eV, against a gap of 1.06 eV in r²SCAN with spin–orbit coupling.", "Within 0.3 eV of their bottom, the conduction bands have minima at Γ (one valley).", "The undoped values hang on the gap, and the coefficient above all on the assumption that electrons and holes have the same relaxation time. At 900 K they hold only for a perfect crystal, since a real one's defects can outnumber so few carriers. At 900 K the coefficient can be tens of μV/K off, since the sums count no state over 18 kT from the Fermi level. At 300 and 600 K the gap is too wide for the sums to give them.", "A null Seebeck coefficient at one doping is where the Fermi level would lie over 0.5 eV beyond the gap, which wasn't calculated."], "on_the_method": {"known_error": "In our only tests with gaps over 1 eV in r²SCAN, on three oxides and TiCoSb, whose gaps reach 2.2 eV, it fell short of all 14 measured coefficients, typically by a third."}}, "run_times": {"this_property": ["r²SCAN single point, 2 runs (8 atoms): 10 s (48 k-points) and 19 s (200 k-points) on 4 vCPUs (AMD EPYC).", "r²SCAN single point with band energies, 2 runs (8 atoms, 48 k-points): 12 s (bands at 5 k-points) and 28 s (bands at 116 k-points) on 4 vCPUs (AMD EPYC).", "r²SCAN+SOC single point with band energies, 6 runs (8 atoms, 48 k-points): from 10 s (bands at 9 k-points) to 48 s (bands at 135 k-points) on 16 vCPUs (AMD EPYC), summing to 2.8 min.", "Gaussian-process model of a hybrid's correction to the bands, 3 runs: 1 to 3 s each on 4 vCPUs (Intel Xeon), summing to 6 s.", "HSE06+SOC single point with band energies, 2 runs (8 atoms, 16 k-points, light settings): 3.7 min (bands at 17 k-points) and 3.9 min (bands at 22 k-points) on 16 vCPUs (AMD EPYC).", "BoltzTraP2, band interpolation and Boltzmann transport (8 atoms, 12 bands, 329 irreducible k-points): 21 s on 4 vCPUs (Intel Xeon).", "BoltzTraP2, band interpolation and search for valleys (8 atoms, 12 bands, 329 irreducible k-points): 17 s on 4 vCPUs (Intel Xeon).", "Together these used 2.9 vCPU-hours."]}}